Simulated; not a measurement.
{"formula": "MgPd3H", "space_group": "Pm-3m", "property": "Bader charges", "method": {"name": "r²SCAN, with Bader's analysis of the density", "program": "our DFT code", "known_error": "In our tests on over 100 crystals, our DFT code's and VASP's mean charges of an element differed by 0.01 e in the median, and by about 0.3 e at most, in perchlorates, where our DFT code's match a calculation with all the electrons."}, "notes": ["A Bader charge is not an oxidation state: in a salt it's usually smaller, and in an alloy it also counts how the atoms share the space.", "Our own script averages the atoms' charges, and gives any maximum of the density on a bond between two like atoms of a non-metal or metalloid to those atoms.", "Electrons between the atoms, as in an electride, count as an atom's unless the density has a maximum there."], "values": {"mean_charges_e": {"Mg": 1.61, "Pd": -0.51, "H": -0.09}, "mean_basin_volumes_Å3": {"Mg": 5.6, "Pd": 18.4, "H": 2.7}}, "structure": {"cell": {"a": 3.99}, "sites": [["Mg", "1a", 0, 0, 0], ["Pd", "3c", 0, 0.5, 0.5], ["H", "1b", 0.5, 0.5, 0.5]], "relaxed_in": "r²SCAN", "starting_structure": "a calculated one, made by putting other elements into a structure from the Materials Project or the Crystallography Open Database and relaxing it with the learned potential PET-OMat"}, "ground_state": {"method": "r²SCAN", "program": "our DFT code", "energy_above_hull_meV_per_atom": 0, "magnetic_order": "none"}, "run_times": {"this_property": ["Our DFT code, r²SCAN single point with Bader charges (5 atoms, 1,372 k-points): 9 s on 4 vCPUs (Intel Xeon)."]}}